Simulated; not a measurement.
{"formula": "La2Ag2In3", "space_group": "C2/m", "property": "electric field gradients and quadrupole couplings", "method": {"name": "r²SCAN", "program": "dft", "known_error": "In our tests on 74 crystals, 83 quadrupole couplings of various elements lay typically 10% from the measured ones, and within 25% four times in five, though small ones can be far off."}, "notes": ["The gradients are for atoms at rest. Vzz is the tensor's principal value of largest size. A coupling is the size of eQVzz/h, for the isotope's tabulated quadrupole moment Q (Stone, IAEA, INDC(NDS)-0833, 2021). A site's number counts its element's sites in the structure's order.", "Spin–orbit coupling is left out, which can move the gradients at and beside In. In our tests it moved some heavy elements' by next to nothing, and Bi's in Bi₂Se₃ by over half."], "caution": "Some of these results are doubtful; see the notes after them.", "structure": {"cell": {"a": 11.242, "b": 4.755, "c": 7.305, "beta": 112.85}, "sites": [["La", "4i", 0.3469, 0, 0.2185], ["Ag", "4i", 0.3547, 0, 0.761], ["In", "2a", 0, 0, 0], ["In", "4i", 0.1066, 0, 0.4364]], "relaxed_in": "r²SCAN", "starting_structure": "a calculated one from the Alexandria database"}, "values": {"sites": {"La": {"Vzz_1e21_V_per_m2": 3.32, "asymmetry": 0.31, "isotope": "139La", "quadrupole_coupling_size_MHz": 16.6, "highest_NQR_line_MHz": 3.51}, "Ag": {"Vzz_1e21_V_per_m2": -2.02, "asymmetry": 1.0}, "In1": {"Vzz_1e21_V_per_m2": -8.21, "asymmetry": 0.01, "Vzz_axis": "at 80° to its shortest bond (to In)", "isotope": "115In", "quadrupole_coupling_size_MHz": 153, "highest_NQR_line_MHz": 25.5}, "In2": {"Vzz_1e21_V_per_m2": -6.47, "asymmetry": 0.81, "Vzz_axis": "along b", "isotope": "115In", "quadrupole_coupling_size_MHz": 121, "highest_NQR_line_MHz": 19.0}}}, "ground_state": {"method": "r²SCAN", "program": "dft", "energy_above_hull_meV_per_atom": 75, "magnetic_order": "none"}, "notes_on_the_results": {"notes": ["By Löwdin's projections, In1's p orbital along the axis of Vzz holds 0.94 electrons, and the two across it 0.81 each on average; In2's p orbital along the axis of Vzz holds 0.86 electrons, and the two across it 0.73 each on average. These counts move charge from anions to cations, so they compare only between sites with like neighbours, and to about 0.03 electron. In our tests an imbalance of under 0.2 electron followed the gradient poorly.", "At La and Ag, a coarser mesh of k-points may change the gradient by up to a quarter, or by 0.04 × 10²¹ V/m² where it is small.", "Where the asymmetry is near 1, Vzz's sign and axis say little."]}, "run_times": {"this_property": ["r²SCAN single point with electric field gradients, 2 runs (7 atoms): 16 s (1,176 k-points) and 27 s (2,112 k-points) on 16 vCPUs (AMD EPYC).", "r²SCAN single point (7 atoms, 525 k-points): 11 s on 16 vCPUs (AMD EPYC).", "Together these used 14 vCPU-minutes."]}}